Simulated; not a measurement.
{"formula": "PtP2", "space_group": "Pnnm", "property": "effective masses", "method": {"name": "r²SCAN without spin–orbit coupling or phonons, as the bare bands' conductivity masses, averaged over each edge's carriers at 300 K", "program": "The DFT code and BoltzTraP2 26.3.1"}, "notes": ["A carrier's mass is the harmonic mean over directions.", "The distance to the next band is the least at one k-point, among the states within 0.1 eV of the edge.", "Coordinates of k are in the reciprocal axes of the conventional cell."], "caution": "Some of these results are doubtful; see the notes after them.", "structure": {"cell": {"a": 4.542, "b": 5.733, "c": 3.701}, "sites": [["Pt", "2a", 0, 0, 0], ["P", "4g", 0.1938, 0.386, 0]], "relaxed_in": "r²SCAN", "starting_structure": "a calculated one from the Alexandria database"}, "values": {"electron_mass_mₑ": 0.31, "electron_masses_by_direction_mₑ": {"along b": 0.28, "along c": 0.31, "along a": 0.33}, "electron_density_of_states_mass_mₑ": 0.54, "effective_density_of_conduction_states_at_300_K_per_cm3": 1e+19, "conduction_bottom_at": "zone-boundary point k = (0, 0.5, 0.5)", "distance_to_the_next_conduction_band_eV": 0.0, "hole_mass_mₑ": 0.21, "hole_masses_by_direction_mₑ": {"along a": 0.14, "along c": 0.19, "along b": 0.66}, "hole_density_of_states_mass_mₑ": 0.39, "effective_density_of_valence_states_at_300_K_per_cm3": 6.2e+18, "valence_top_at": "near k = (0.39, 0.01, 0)", "distance_to_the_next_valence_band_eV": 1.1}, "ground_state": {"method": "r²SCAN", "program": "dft", "energy_above_hull_meV_per_atom": 40, "magnetic_order": "none"}, "notes_on_the_results": {"notes": ["Two bands meet at the conduction bottom, to within 5 meV.", "The gap of these bands, 0.17 eV, is well under HSE06's with spin–orbit coupling, 0.50, so a light band's mass is probably too light.", "The remaining notes are on the crystal's structure and ground state.", "The crystal lies 40 meV per atom above another structure of this formula, a measured one (COD 9015002) in space group Pa-3.", "In r²SCAN, a gap as narrow as this crystal's is often half the real one, or less."], "on_the_method": {"known_error": "These bands' gap is far from HSE06's, which our tests don't cover, and a light band's mass can then be off by a factor of two or more."}}, "run_times": {"this_property": ["r²SCAN single point with band energies, 6 runs (6 atoms, 240 k-points): from 5 s (bands at 1 k-point) to 11 s (bands at 320 k-points) on 4 vCPUs (AMD EPYC), summing to 50 s.", "BoltzTraP2, band interpolation and Boltzmann transport (6 atoms, 4 bands, 590 irreducible k-points): 6 s on 4 vCPUs (Intel Xeon).", "Together these used 3.7 vCPU-minutes."]}}